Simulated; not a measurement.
{"formula": "NbCoRuAl", "space_group": "F-43m", "property": "Mössbauer parameters", "of": {"nucleus": "99Ru"}, "method": {"name": "r²SCAN", "program": "dft", "known_error": "In our tests its isomer shifts missed 11 measured ones by 0.06 mm/s on average, of a range of 1.9."}, "notes": ["The parameters are for atoms at rest. Velocities are for the γ ray of 89.4 keV. The coupling is eQVzz, for the excited level's tabulated quadrupole moment Q of +231 mb (Stone, IAEA, INDC(NDS)-0833, 2021).", "The hyperfine field rests on the calculated magnetic order, leaves out its orbital and dipolar parts, which can be as large, and isn't given as a value. In our tests on two oxides, with parallel spins, it was 0.9 and 2.9 times the measured one.", "The isomer shift is against Ru metal, from the density at the nucleus by a straight line that is fitted to the measured shifts of 11 sites. Four of those are complex ions, which we calculated in salts of our own choice. We haven't compared this nucleus's calculated couplings with measured ones.", "The gradients are those of the magnetic state, whose order, uneven filling of the orbitals or slight distortion can give a site a gradient or an asymmetry that the structure's symmetry forbids.", "The remaining notes are on the crystal's structure and ground state.", "r²SCAN puts the magnetic metals Cr, Fe and Co too low in energy beside many of their compounds, so one that has been made can seem unstable, most of all where that element is among its competing phases.", "r²SCAN can give a metal moments that are too large, or that the real one lacks, and can choose the wrong order."], "values": {"sites": {"Ru": {"isomer_shift_mm_per_s": -0.04, "quadrupole_coupling_mm_per_s": -0.04, "Vzz_1e21_V_per_m2": -0.56, "asymmetry": 0, "Vzz_axis": "along ⟨100⟩", "contact_hyperfine_field_T": null}}}, "structure": {"cell": {"a": 6.071}, "sites": [["Nb", "4a", 0, 0, 0], ["Co", "4c", 0.25, 0.25, 0.25], ["Ru", "4d", 0.75, 0.75, 0.75], ["Al", "4b", 0.5, 0.5, 0.5]], "relaxed_in": "r²SCAN", "starting_structure": "a calculated one from the Open Quantum Materials Database"}, "ground_state": {"method": "r²SCAN", "program": "dft", "energy_above_hull_meV_per_atom": 64, "magnetic_order": "antiferromagnetic"}, "notes_on_the_results": {"notes": ["At Ru the calculation gives a contact hyperfine field of size 3.8 T.", "By Löwdin's projections, Ru's d orbitals hold 7.48 electrons, and dxy + dx²−y² − (dxz + dyz)/2 − dz² is −0.01, with z along the axis of Vzz. These counts move charge from anions to cations, so they compare only between sites with like neighbours, and to about 0.03 electron. A positive imbalance makes Vzz more positive, but uneven p orbitals, which aren't counted, often outweigh it.", "The structure's symmetry would allow no gradient at Ru, but the magnetic order, or a distortion too slight to be shown, breaks that symmetry."]}, "run_times": {"this_property": ["r²SCAN single point with electric field gradients, 2 runs (8 atoms, spin-polarised): 53 s (1,694 k-points) and 1.7 min (3,528 k-points) on 16 vCPUs (AMD EPYC).", "r²SCAN single point (8 atoms, 768 k-points, spin-polarised): 3.6 min on 4 vCPUs (Intel Xeon).", "Together these used 56 vCPU-minutes."]}}